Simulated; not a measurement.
{"material": "amorphous Si₆₆C₂₆H₈ at 2.214 g/cm³", "family": "covalent amorphous films", "design": {"base": "Si", "second": "C", "second_percent": 26, "third": "H", "third_percent": 8, "fourth": null, "fourth_percent": 0, "packing": 92}, "nominal_atomic_percent": {"C": 26.0, "H": 8.0, "Si": 66.0}, "method": "One cell of this glass, which learned potentials quenched from the melt and DFT then relaxed. One cell's values scatter about the glass's. Springs hindered gas molecules from forming while it was hot, and where there is Si they also hinder any O from bonding to C or H. The density is an input. So fast a quench leaves far more dangling bonds than a real film has, and the composition may really crystallise or unmix. VASP then calculated the cells in r²SCAN+rVV10 at one k-point, without spin. A cell counts as relaxed if no force is over 0.15 eV/Å. A learned potential proposes how the ions follow a strain or a field, and directions in which it slides are pinned. That can leave one cell's modulus a fifth too high. The moduli are Voigt's averages, an upper bound. Neighbours are counted within 0.4 Å of the sum of their covalent radii but not across four-membered rings, and their means are over the atoms other than hydrogen. The mean bond length averages each kind of bond's median, and leaves out bonds to hydrogen. The formation energy is from the elements' crystals and molecules, whose runs had their own cutoff and k-meshes, with no correction. The electrons' responses are plain r²SCAN's. The spectrum is of independent electrons on a finer mesh, with the empty bands raised by HSE06's shift. The index is at 633 nm, from ε∞ in a finite field, with that spectrum's dispersion. A defect's absorption can pull a cell's index below √ε∞.", "check_against_measurements": {"summary": "Against measurements on deposited films, at their measured densities, this method's mean error, and its root-mean-square error in a change, were: Young's modulus 15% high and 31% (9 cases, and 4 with no value); index 31% high and 76% (10 cases, and 7 with no value); dielectric constant κ 4% low and 23% (13 cases, and 1 with no value). Over amorphous materials of all sorts, they were 1% high and 2% for 50 bond lengths, and 1% high and 13% for 53 coordination numbers. The index did no better than predicting no change. No formation energy or thermal conductivity was compared.", "properties": {"Young's modulus": {"bar": "missed, with an error in a change of 31%, against a bar of 22% and 143% for predicting no change", "least_change_taken_as_resolved": "37%"}, "dielectric constant κ": {"bar": "missed, with an error in a change of 23%, against a bar of 15% and 40% for predicting no change", "least_change_taken_as_resolved": "27%"}, "mean bond length": {"bar": "missed, with an error in a change of 2.7% among films, against a bar of 2% and 22% for predicting no change", "least_change_taken_as_resolved": "4%"}, "mean coordination number": {"bar": "missed, with an error in a change of 13% (15% among films), against a bar of 10% and 69% for predicting no change", "least_change_taken_as_resolved": "17%"}}, "failed": {"refractive index": "an error in a change of 76%, against a bar of 3.5% and 18% for predicting no change"}}, "atoms_in_the_cell": {"C": 28, "H": 8, "Si": 70}, "density_g_per_cm3": 2.214, "youngs_modulus_gpa": 114.081, "mean_coordination": 3.918, "mean_bond_length_angstrom": 2.129, "formation_energy_ev_per_atom": 0.268, "pressure_gpa": -5.202, "bulk_modulus_gpa": 54.233, "shear_modulus_gpa": 49.626, "failures": [], "structure_from_the_learned_potential": {"cubic_cell_side_angstrom": 12.011, "positions_angstrom": {"C": [[11.515, 3.486, 0.397], [3.444, 3.462, 8.054], [4.472, 1.783, 11.891], [2.139, 1.194, 9.611], [8.483, 6.193, 9.339], [1.841, 6.663, 3.627], [0.515, 3.655, 8.636], [4.657, 4.451, 1.158], [6.827, 4.593, 11.133], [9.209, 2.807, 2.151], [3.694, 6.559, 6.081], [9.789, 3.578, 9.828], [3.837, 11.127, 1.358], [11.275, 0.785, 10.685], [1.908, 4.2, 2.028], [1.634, 1.397, 0.651], [9.292, 5.516, 0.265], [1.359, 10.704, 11.32], [11.862, 5.951, 10.658], [5.597, 5.339, 8.304], [7.99, 6.981, 6.899], [3.638, 1.902, 2.889], [4.248, 4.725, 4.123], [10.934, 5.682, 7.714], [2.291, 4.007, 10.975], [2.052, 6.195, 8.504], [0.011, 6.535, 1.566], [8.25, 3.85, 7.338]], "H": [[6.279, 8.0, 8.876], [11.313, 12.007, 5.262], [9.648, 11.721, 3.593], [8.779, 2.484, 3.102], [5.766, 0.396, 3.996], [3.813, 9.368, 11.126], [6.12, 10.589, 11.864], [2.414, 6.865, 11.097]], "Si": [[9.087, 8.46, 7.467], [10.468, 2.456, 11.152], [5.029, 2.35, 8.575], [0.097, 10.555, 0.792], [5.552, 4.223, 9.868], [5.446, 1.731, 3.394], [11.174, 5.385, 0.302], [11.277, 8.349, 1.347], [8.987, 10.558, 10.121], [2.694, 5.533, 4.867], [10.362, 11.004, 4.692], [10.163, 11.718, 11.87], [11.209, 7.438, 7.133], [6.48, 4.079, 0.883], [8.351, 7.221, 0.067], [1.786, 8.524, 4.038], [9.036, 0.06, 8.249], [2.958, 8.334, 6.141], [3.651, 3.805, 2.575], [10.639, 7.247, 4.787], [1.302, 3.531, 5.536], [6.224, 1.55, 0.902], [11.06, 2.608, 2.032], [6.444, 3.829, 7.218], [3.336, 2.529, 6.416], [3.933, 0.77, 10.284], [9.122, 7.973, 9.886], [3.374, 1.013, 1.238], [6.705, 9.692, 5.082], [8.697, 6.577, 3.519], [8.749, 1.64, 0.654], [0.03, 6.082, 3.431], [3.25, 10.664, 11.59], [2.114, 1.304, 3.911], [9.366, 2.654, 8.149], [4.053, 3.663, 11.544], [3.529, 9.866, 2.927], [11.197, 4.756, 9.345], [11.855, 2.452, 7.371], [8.586, 4.844, 10.616], [1.465, 8.022, 8.019], [4.369, 6.343, 1.084], [5.782, 11.154, 1.209], [1.092, 0.576, 11.057], [5.02, 6.423, 4.669], [4.996, 7.967, 2.752], [6.218, 6.381, 11.553], [1.919, 6.11, 1.825], [8.674, 10.523, 6.347], [11.308, 7.813, 10.745], [6.886, 6.708, 8.448], [8.579, 4.65, 1.836], [5.148, 3.395, 5.144], [11.509, 9.125, 3.767], [11.245, 11.592, 9.134], [0.603, 9.623, 9.871], [1.253, 0.545, 7.976], [8.843, 8.372, 1.981], [6.852, 9.552, 2.691], [2.794, 0.223, 6.024], [0.743, 5.092, 7.448], [9.014, 5.511, 7.595], [7.177, 7.249, 5.249], [4.246, 10.261, 5.27], [0.552, 3.814, 3.344], [2.095, 3.057, 9.336], [1.718, 5.78, 10.364], [1.358, 3.277, 0.448], [3.76, 5.481, 7.748], [0.545, 0.671, 2.056]]}}, "structure_relaxed_by_dft": {"cubic_cell_side_angstrom": 12.011, "positions_angstrom": {"C": [[11.513, 3.485, 0.413], [3.448, 3.447, 8.048], [4.513, 1.775, 11.896], [2.157, 1.184, 9.62], [8.501, 6.173, 9.316], [1.833, 6.648, 3.617], [0.504, 3.637, 8.68], [4.637, 4.456, 1.172], [6.815, 4.61, 11.116], [9.202, 2.841, 2.166], [3.674, 6.547, 6.07], [9.78, 3.585, 9.829], [3.832, 11.105, 1.362], [11.287, 0.824, 10.706], [1.903, 4.213, 2.017], [1.648, 1.407, 0.657], [9.3, 5.521, 0.263], [1.341, 10.714, 11.342], [11.871, 5.955, 10.664], [5.601, 5.291, 8.268], [7.985, 6.944, 6.872], [3.627, 1.895, 2.88], [4.269, 4.721, 4.104], [10.95, 5.665, 7.7], [2.307, 3.997, 10.986], [2.051, 6.181, 8.496], [12.007, 6.537, 1.568], [8.262, 3.835, 7.31]], "H": [[6.258, 7.955, 8.872], [11.348, 11.978, 5.285], [9.695, 11.732, 3.573], [8.77, 2.49, 3.113], [5.809, 0.391, 3.959], [3.785, 9.318, 11.162], [6.082, 10.388, 11.862], [2.442, 6.861, 11.089]], "Si": [[9.077, 8.432, 7.456], [10.459, 2.483, 11.16], [5.061, 2.333, 8.57], [0.064, 10.586, 0.808], [5.549, 4.184, 9.869], [5.451, 1.711, 3.346], [11.17, 5.379, 0.306], [11.274, 8.357, 1.357], [8.976, 10.563, 10.182], [2.708, 5.504, 4.827], [10.375, 11.002, 4.694], [10.152, 11.781, 11.897], [11.192, 7.441, 7.138], [6.477, 4.527, 0.926], [8.402, 7.24, 0.028], [1.801, 8.51, 4.017], [9.007, 0.039, 8.281], [2.95, 8.344, 6.146], [3.641, 3.797, 2.57], [10.644, 7.229, 4.79], [1.301, 3.647, 5.593], [6.215, 1.396, 0.913], [11.068, 2.625, 2.067], [6.442, 3.796, 7.17], [3.295, 2.559, 6.381], [3.967, 0.752, 10.278], [9.125, 7.956, 9.81], [3.387, 1.012, 1.237], [6.716, 9.677, 5.077], [8.701, 6.586, 3.54], [8.7, 1.71, 0.655], [0.027, 6.073, 3.434], [3.237, 10.633, 11.602], [2.062, 1.338, 3.899], [9.364, 2.655, 8.16], [4.084, 3.66, 11.553], [3.521, 9.869, 2.94], [11.188, 4.762, 9.355], [11.831, 2.46, 7.383], [8.576, 4.842, 10.617], [1.449, 8.019, 8.032], [4.374, 6.355, 1.077], [5.781, 11.067, 1.164], [1.099, 0.602, 11.068], [5.024, 6.419, 4.668], [4.996, 7.964, 2.774], [6.231, 6.485, 11.566], [1.915, 6.124, 1.802], [8.692, 10.492, 6.346], [11.283, 7.794, 10.691], [6.883, 6.666, 8.426], [8.608, 4.687, 1.869], [5.159, 3.378, 5.122], [11.517, 9.124, 3.78], [11.233, 11.652, 9.149], [0.561, 9.65, 9.92], [1.256, 0.571, 7.967], [8.847, 8.353, 1.979], [6.861, 9.541, 2.69], [2.758, 0.246, 6.003], [0.754, 5.053, 7.463], [9.032, 5.495, 7.575], [7.163, 7.226, 5.235], [4.241, 10.261, 5.299], [0.585, 3.791, 3.368], [2.102, 3.053, 9.346], [1.735, 5.771, 10.364], [1.358, 3.283, 0.45], [3.762, 5.462, 7.734], [0.548, 0.668, 2.062]]}}, "run_times": ["melt and quenches on learned NEPs in LAMMPS, and an anneal on PET-MAD-S 1.6, 6 runs (103 to 110 atoms): 5,748 to 7,747 s each on 4 vCPUs (AMD EPYC).", "r²SCAN+rVV10 relaxation in VASP, 6 runs (103 to 110 atoms): 467 to 1,154 s each on 16 vCPUs (AMD EPYC, Intel Xeon).", "r²SCAN response to a field in VASP, 2 runs (104 to 110 atoms): 906 to 966 s each on 16 vCPUs (AMD EPYC, Intel Xeon).", "r²SCAN+rVV10 force constants in VASP, 2 runs (104 to 110 atoms): 366 to 758 s each on 16 vCPUs (AMD EPYC).", "r²SCAN+rVV10 elastic constants in VASP, 6 runs (103 to 110 atoms): 1,080 to 2,404 s each on 16 vCPUs (AMD EPYC, Intel Xeon).", "HSE06 levels in VASP, 4 runs (103 to 110 atoms): 116 to 194 s each on 16 vCPUs (AMD EPYC).", "r²SCAN optical spectrum in VASP, 4 runs (103 to 110 atoms): 428 to 757 s each on 16 vCPUs (AMD EPYC).", "r²SCAN response to a field in VASP, with no result, 2 runs: 83 to 176 s each on 16 vCPUs (AMD EPYC)."]}